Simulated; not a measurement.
{"formula": "PSeCl9", "space_group": "Ima2", "property": "relaxed structure and formation energy", "method": {"name": "r²SCAN+rVV10", "program": "dft", "known_error": "On crystals of molecules or chains in our tests, it missed measured formation enthalpies by 0.07 eV per atom and volumes by 3% on average. Its competing phases and elements may have used any of our builds. Put on one zero, their energies agreed within 0.13 meV per atom in nine of ten, but about one magnetic run in fifty ended in another state."}, "notes": ["The hull is built from a list of measured and predicted phases of these elements, in the same method. Most of those were relaxed by a learned potential and then loosely by DFT, which in a few left the potential's cell as it was.", "A label such as Se1 counts that element's sites, in the structure's order.", "Our list of phases has no other structure of this formula, so none was compared.", "The gap of a halide in r²SCAN+rVV10 is typically 25 to 35% too narrow, by our tests."], "values": {"formation_energy_eV_per_atom": -0.702, "energy_above_hull_meV_per_atom": 0, "cohesive_energy_eV_per_atom": 2.34, "band_gap_eV": 2.46, "gap_is_direct": false, "least_direct_gap_eV": 2.55, "density_g_per_cm3": 2.5, "volume_Å3_per_atom": 25.87, "magnetic_order": "none", "dimensions_of_bonding": 1, "is_polar": true, "nearest_neighbours_Å": {"P–Cl": 1.94, "Se–Cl": 2.2}, "neighbours": {"P": "4 Cl (1 at 1.94, 2 at 1.95 and 1 at 1.96 Å)", "Se1 and Se2": "6 Cl at 2.20 to 2.79 Å", "Cl1, Cl2, Cl3, Cl5, Cl11 and Cl12": "1 Se at 2.20 to 2.41 Å", "Cl4 and Cl6": "2 Se at 2.53 to 2.79 Å (146 to 152° apart)", "Cl7, Cl8, Cl9 and Cl10": "1 P at 1.94 to 1.96 Å"}, "lowest_mixture_of_other_formulas": [{"formula": "PCl5", "space_group": "C2/m", "share_of_atoms": 0.545, "formation_energy_eV_per_atom": -0.825, "structure_is_from": "the Materials Project"}, {"formula": "SeCl4", "space_group": "C2/c", "share_of_atoms": 0.455, "formation_energy_eV_per_atom": -0.523, "structure_is_from": "the Materials Project"}], "energy_above_that_mixture_meV_per_atom": -15}, "structure": {"cell": {"a": 16.603, "b": 11.832, "c": 11.589}, "sites": [["P", "8c", 0.0099, 0.2241, 0], ["Se", "4b", 0.25, 0.0351, 0.2933], ["Se", "4b", 0.25, 0.601, 0.2169], ["Cl", "4b", 0.25, 0.0901, 0.7258], ["Cl", "4b", 0.25, 0.1201, 0.1134], ["Cl", "4b", 0.25, 0.1943, 0.3962], ["Cl", "4b", 0.25, 0.5802, 0.9769], ["Cl", "4b", 0.25, 0.6228, 0.4057], ["Cl", "4b", 0.25, 0.6738, 0.6861], ["Cl", "8c", 0.0533, 0.628, 0.6024], ["Cl", "8c", 0.062, 0.6801, 0.9117], ["Cl", "8c", 0.0732, 0.1267, 0.8974], ["Cl", "8c", 0.0831, 0.1813, 0.5894], ["Cl", "8c", 0.1055, 0.0446, 0.2903], ["Cl", "8c", 0.1051, 0.5952, 0.2128]], "relaxed_in": "r²SCAN+rVV10", "before_relaxation": {"source": "a calculated one from the Materials Project", "space_group": "Ima2", "cell": {"a": 16.844, "b": 12.106, "c": 11.893}, "sites": [["P", "8c", 0.0137, 0.2261, 0], ["Se", "4b", 0.25, 0.0267, 0.2886], ["Se", "4b", 0.25, 0.6032, 0.216], ["Cl", "4b", 0.25, 0.0862, 0.7269], ["Cl", "4b", 0.25, 0.1072, 0.11], ["Cl", "4b", 0.25, 0.1859, 0.3802], ["Cl", "4b", 0.25, 0.5775, 0.9685], ["Cl", "4b", 0.25, 0.6273, 0.3974], ["Cl", "4b", 0.25, 0.6843, 0.6803], ["Cl", "8c", 0.0485, 0.6336, 0.6005], ["Cl", "8c", 0.056, 0.6778, 0.9158], ["Cl", "8c", 0.0733, 0.1305, 0.898], ["Cl", "8c", 0.0881, 0.1847, 0.5858], ["Cl", "8c", 0.1074, 0.0324, 0.2854], ["Cl", "8c", 0.1072, 0.5977, 0.2128]]}}, "notes_on_the_results": {"notes": ["DFT reaches this structure both by itself and after a learned potential has taken the relaxation's first steps. No distortion of lower symmetry was looked for, except any that an order of spins or orbitals brings, so the crystal may be unstable against one.", "Through its 4 Cl, P shares no corner. Through its 6 Cl, each Se shares corners with 2 Se (Se–Cl–Se 146 to 152°).", "The strongest bonds, judged by their lengths, form chains and separate PCl₄ groups, and the shortest contact between those is Cl–Cl at 3.09 Å.", "The formation energy is relative to black P (measured enthalpies usually start from red P or else from white P, which lies higher), trigonal Se and Cl₂ molecules.", "The PCl₅ in the mixture lies 8 meV per atom below a measured form, which is in space group P4/n (COD 1538496).", "The relaxed crystal is itself among the listed phases, one from the Materials Project, and the Materials Project or the COD lists a sample in its space group.", "No moments survive from a start with parallel spins.", "The band gap is indirect, from Γ to a point near k = (0, 0.44, 0.38). The least direct gap lies at a point near k = (0.03, 0.39, 0.29). Here k is in the reciprocal axes of the conventional cell."]}, "run_times": {"relaxation_and_ground_state": ["The learned potential PET-MAD, first guess at the structure, which DFT may not use (44 atoms): 20 s on 4 vCPUs (Intel Xeon).", "r²SCAN+rVV10 single point, 2 runs (44 atoms, 2×2×2 k-mesh, spin-polarised): 23 to 29 s each on 16 vCPUs (Intel Xeon).", "r²SCAN+rVV10 relaxation, 3 runs (44 atoms): from 34 s (48 k-points, 2 steps) to 60 s (8 k-points, 8 steps) on 16 vCPUs (Intel Xeon), summing to 2.2 min.", "r²SCAN+rVV10 single point with band energies, 3 runs (44 atoms, 2×2×2 k-mesh): from 50 s (bands at 25 k-points) to 1.8 min (bands at 51 k-points) on 16 vCPUs (Intel Xeon), summing to 4.0 min.", "Together these used 1.9 vCPU-hours."]}}